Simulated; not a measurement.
{"formula": "CrSbSe3", "space_group": "Pnma", "property": "band gap", "method": {"name": "HSE06, without phonons or spin–orbit coupling, but for the values that name the coupling", "program": "dft", "known_error": "In our tests on 44 magnetic insulators of 3d metals, HSE06 missed the measured gap, mostly an edge of absorption, by 0.7 eV on average, and was usually too wide."}, "notes": ["The least direct gap is taken within one spin.", "HSE06 can open a false gap in a magnetic chalcogenide, pnictide or intermetallic compound of V, Cr, Fe, Co or Ni that is really a metal, or make a real gap far too wide: in one of our tests three times the measured one.", "That is with the moments along c, and is only an estimate, since a magnet's band edges may be other states in the two methods.", "Coordinates of k are in the reciprocal axes of the conventional cell.", "The remaining notes are on the crystal's structure and ground state.", "r²SCAN+rVV10 can choose the wrong magnetic order, or give one to a crystal that really has none."], "structure": {"cell": {"a": 9.248, "b": 3.802, "c": 13.365}, "sites": [["Cr", "4c", 0.1568, 0.25, 0.0442], ["Sb", "4c", 0.0295, 0.25, 0.6583], ["Se", "4c", 0.1729, 0.25, 0.4837], ["Se", "4c", 0.286, 0.25, 0.2128], ["Se", "4c", 0.4991, 0.25, 0.6076]], "relaxed_in": "r²SCAN+rVV10", "starting_structure": "a calculated one from the Materials Project"}, "values": {"band_gap_eV": 1.24, "gap_type": "indirect", "valence_top_at": "Γ", "conduction_bottom_at": "zone-boundary point k = (0, 0.5, 0.5)", "least_direct_gap_eV": 1.52, "least_direct_gap_at": "Γ", "band_gap_with_spin_orbit_eV": 1.19}, "measured": ["The measured band gap is about 0.7 eV, at an unstated temperature, from the activation of conduction, on a polycrystal, taken here to be of the form with space group Pnma (Kong et al., arXiv:1711.06342, 2017).", "A measured gap includes the effects of vibrations and of spin–orbit coupling, which usually narrow it, and an optical one is lower again by the exciton's binding. Where the gap is indirect, a value that isn't said to be direct or indirect may be the lowest direct gap.", "Measured: band gap 0.7 eV (polycrystal, resistivity against temperature)."], "ground_state": {"method": "r²SCAN+rVV10", "program": "dft", "energy_above_hull_meV_per_atom": 0, "band_gap_eV": 0.86, "band_gap_with_spin_orbit_eV": 0.81, "magnetic_order": "ferromagnetic"}, "notes_on_the_results": {"notes": ["Both edges belong to the majority spin.", "The gap with spin–orbit coupling is HSE06's, less the 0.05 eV that the coupling takes from the gap in r²SCAN+rVV10 on this structure."]}, "run_times": {"this_property": ["HSE06 single point with band energies (20 atoms, 24 k-points, bands at 5 k-points, spin-polarised): 2.8 min on 32 vCPUs (Intel Xeon).", "PBEsol+U single point (20 atoms, 6 k-points, spin-polarised): 15 s on 4 vCPUs (AMD EPYC).", "HSE06 single point (20 atoms, 24 k-points, spin-polarised): 4.5 min on 32 vCPUs (AMD EPYC).", "Together these used 3.9 vCPU-hours."]}}